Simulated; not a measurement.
{"formula": "HfPdZnIn", "space_group": "F-43m", "property": "Bader charges", "method": {"name": "r²SCAN, with Bader's analysis of the density", "program": "our DFT code", "known_error": "In our tests on over 100 crystals, our DFT code's and VASP's mean charges of an element differed by 0.01 e in the median, and by about 0.3 e at most, in perchlorates, where our DFT code's match a calculation with all the electrons."}, "notes": ["A Bader charge is not an oxidation state: in a salt it's usually smaller, and in an alloy it also counts how the atoms share the space.", "Our own script averages the atoms' charges, and gives any maximum of the density on a bond between two like atoms of a non-metal or metalloid to those atoms.", "Electrons between the atoms, as in an electride, count as an atom's unless the density has a maximum there.", "The values leave out spin–orbit coupling."], "values": {"mean_charges_e": {"Hf": 1.51, "Pd": -1.25, "Zn": -0.4, "In": 0.14}, "mean_basin_volumes_Å3": {"Hf": 14.7, "Pd": 20.8, "Zn": 16.1, "In": 18.4}}, "structure": {"cell": {"a": 6.541}, "sites": [["Hf", "4a", 0, 0, 0], ["Pd", "4c", 0.25, 0.25, 0.25], ["Zn", "4d", 0.75, 0.75, 0.75], ["In", "4b", 0.5, 0.5, 0.5]], "relaxed_in": "r²SCAN", "starting_structure": "a calculated one from the Alexandria database"}, "ground_state": {"method": "r²SCAN", "program": "our DFT code", "energy_above_hull_meV_per_atom": 65, "magnetic_order": "none"}, "run_times": {"this_property": ["Our DFT code, r²SCAN single point with Bader charges (4 atoms, 15×15×15 k-mesh): 18 s on 4 vCPUs (AMD EPYC)."]}}